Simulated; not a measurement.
{"formula": "V6AuSb", "space_group": "Pm-3", "property": "Mössbauer parameters", "of": {"nucleus": "197Au"}, "method": {"name": "r²SCAN", "program": "dft", "known_error": "Those of linear gold(I) were 11 to 38% too small, and those of square-planar gold(III) up to 1.9 mm/s off, most of all where the measured one is near zero. These runs use the DFT code's usual PAW data, as the ground state did."}, "notes": ["The hyperfine field rests on the calculated magnetic order, leaves out its orbital and dipolar parts, which can be as large, and isn't given as a value. It has hardly been tested at this nucleus, and may be several times off.", "Spin–orbit coupling is left out, which can move the gradients at and beside Au and Sb. In our tests it moved some heavy elements' by next to nothing, and Bi's in Bi₂Se₃ by over half.", "The gradients are those of the magnetic state, whose order, uneven filling of the orbitals or slight distortion can give a site a gradient or an asymmetry that the structure's symmetry forbids.", "The line was fitted to shifts from −1.47 to +2.45 mm/s, so one outside that range may be further off.", "The remaining notes are on the crystal's structure and ground state.", "r²SCAN can give a metal moments that are too large, or that the real one lacks, and can choose the wrong order."], "caution": "The crystal's structure or ground state is in some doubt; see the notes after the results.", "structure": {"cell": {"a": 4.949}, "sites": [["V", "6f", 0.247, 0, 0.5], ["Au", "1a", 0, 0, 0], ["Sb", "1b", 0.5, 0.5, 0.5]], "relaxed_in": "r²SCAN", "starting_structure": "a calculated one from the Open Quantum Materials Database"}, "values": {"sites": {"Au": {"isomer_shift_mm_per_s": null, "quadrupole_splitting_mm_per_s": 0.43, "Vzz_1e21_V_per_m2": 4.06, "asymmetry": 0, "Vzz_axis": "along ⟨111⟩", "contact_hyperfine_field_T": null}}}, "ground_state": {"method": "r²SCAN", "program": "dft", "energy_above_hull_meV_per_atom": 22, "magnetic_order": "antiferromagnetic"}, "notes_on_the_results": {"notes": ["The parameters are for atoms at rest. Velocities are for the γ ray of 77.3 keV. The splitting has the sign of eQVzz, for the ground level's tabulated quadrupole moment Q of +547 mb (Stone, IAEA, INDC(NDS)-0833, 2021).", "At Au the isomer shift comes out as +5.43 mm/s.", "At Au the calculation gives a contact hyperfine field of zero.", "By Löwdin's projections in the DFT code, Au's d orbitals hold 9.45 electrons, and dxy + dx²−y² − (dxz + dyz)/2 − dz² is +0.02, with z along the axis of Vzz. These counts move charge from anions to cations, so they compare only between sites with like neighbours, and to about 0.03 electron. A positive imbalance makes Vzz more positive, but uneven p orbitals, which aren't counted, often outweigh it.", "The isomer shift is against a source in Pt, from the density at the nucleus by a straight line that is fitted to the measured shifts of 12 sites. It misses those by nearly a fifth of their range, so the shift isn't given as a value.", "The structure's symmetry would allow no gradient at Au, but the magnetic order, or a distortion too slight to be shown, breaks that symmetry.", "The remaining notes are on the crystal's structure and ground state.", "In its magnetic order, a distortion strains the crystal by up to 1.0% and shifts atoms by up to 0.04 Å, which is averaged out in the structure that is given."]}, "run_times": {"this_property": ["r²SCAN single point with electric field gradients (8 atoms, 3,456 k-points, spin-polarised): 1.9 min on 16 vCPUs (Intel Xeon).", "r²SCAN single point with electric field gradients on a coarser k-mesh as a check (8 atoms, 1,458 k-points, spin-polarised): 1.8 min on 16 vCPUs (Intel Xeon).", "r²SCAN single point (8 atoms, 686 k-points, spin-polarised): 60 s on 16 vCPUs (AMD EPYC).", "Together these used 76 vCPU-minutes."]}}